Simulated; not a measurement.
{"formula": "LaOF", "space_group": "P4/nmm", "property": "lattice thermal conductivity", "of": {"temperature_K": 600}, "method": {"name": "the phonons' Boltzmann equation with three-phonon, four-phonon and isotope scattering, and wave-like tunnelling between branches, on forces from r²SCAN", "program": "The DFT code, phono3py 4.13 and FourPhonon 1.3, with our own scripts for the force constants", "known_error": "In our test of r²SCAN near 300 K on 7 crystals with such strongly damped phonons, it was typically a factor of 1.4 from the measured value, and mostly too low."}, "notes": ["The crystal is taken as perfectly ordered, and any mixing of its elements on one kind of site, as in a solid solution, would usually lower the conductivity, and greatly if their masses differ widely.", "The conductivity is a mean over directions, for the perfect lattice as it is at 0 K, whether or not that survives to this temperature.", "The force constants were fitted to the forces in 108 randomly displaced supercells, with Born charges found by perturbation theory with r²SCAN.", "The strongest bonds set the cubic forces' share, which says little of a loosely held atom.", "The carriers' medians are weighted by the heat that each mode carries, and that of the free path needn't be the product of the other two. These medians follow whichever modes still carry the heat, so more scattering can raise them.", "Branches are counted from the lowest at each wavevector.", "The phonons' mesh has 2,025 wavevectors, and a listed mode's share of the heat is that of all its equivalent wavevectors together. The modes nearest Γ also stand for the longer waves that the mesh misses, so their shares, and those of the lowest frequencies, depend on the mesh.", "Tunnelling between branches is in the conductivity, and is left out of the shares of the heat and of the medians.", "Wavevectors q are in the reciprocal axes of the conventional cell.", "The remaining notes are on the crystal's structure and ground state.", "The gap in r²SCAN is typically 20 to 30% too narrow, by our tests."], "caution": "Some of these results are doubtful; see the notes after them.", "values": {"conductivity_W_per_m_K": 3.5, "conductivity_by_axis_W_per_m_K": {"a": 4.1, "b": 4.1, "c": 2.3}, "isotopically_pure_conductivity_W_per_m_K": 3.5, "conductivity_in_100_nm_grains_W_per_m_K": 2.9, "conductivity_by_axis_within_one_100_nm_grain_W_per_m_K": {"a": 3.5, "b": 3.5, "c": 1.9}, "frequency_below_which_heat_is_carried_in_100_nm_grains_cm-1": {"50%": 100, "90%": 347}, "percent_of_heat_by_the_lowest_three_branches_in_100_nm_grains": 58, "lattice_thermal_diffusivity_mm2_per_s": 1.4, "isochoric_heat_capacity_MJ_per_m3_K": 2.47, "heat_carriers": {"median_free_path_nm": 5.6, "median_speed_km_per_s": 2.8, "median_lifetime_ps": 2.1, "percent_of_heat_capacity_that_carries_half_the_heat": 2.6}, "frequency_below_which_heat_is_carried_cm-1": {"50%": 81, "90%": 333}, "percent_of_heat_by_frequency_cm-1": {"0 to 50": 32, "50 to 100": 27, "100 to 150": 13, "150 to 200": 7, "200 to 250": 6, "250 to 300": 3, "300 to 350": 5, "350 to 400": 5, "over 400": 3}, "percent_of_heat_by_branch": {"1": 17, "2": 27, "3": 21, "4": 4, "5": 3, "6": 2, "7 to 18": 24}, "modes_that_carry_the_most_heat": [{"branch": 2, "at": "q = (1/15, 0, 0)", "equivalent_wavevectors": 4, "frequency_cm-1": 19, "speed_km_per_s": 3.5, "lifetime_ps": 69, "percent_of_heat": 3.8}, {"branch": 2, "at": "q = (1/15, 0, 1/9)", "equivalent_wavevectors": 8, "frequency_cm-1": 26, "speed_km_per_s": 3.1, "lifetime_ps": 34, "percent_of_heat": 2.8}, {"branch": 3, "at": "q = (1/15, 0, 0)", "equivalent_wavevectors": 4, "frequency_cm-1": 30, "speed_km_per_s": 5.5, "lifetime_ps": 19, "percent_of_heat": 2.6}, {"branch": 3, "at": "q = (1/15, 1/15, 0)", "equivalent_wavevectors": 4, "frequency_cm-1": 46, "speed_km_per_s": 5.8, "lifetime_ps": 18, "percent_of_heat": 2.4}, {"branch": 2, "at": "q = (1/15, 1/15, 1/9)", "equivalent_wavevectors": 8, "frequency_cm-1": 33, "speed_km_per_s": 3.2, "lifetime_ps": 26, "percent_of_heat": 2.0}, {"branch": 1, "at": "q = (1/15, 0, 1/9)", "equivalent_wavevectors": 8, "frequency_cm-1": 25, "speed_km_per_s": 3.1, "lifetime_ps": 23, "percent_of_heat": 1.9}, {"branch": 3, "at": "q = (0, 0, 1/9)", "equivalent_wavevectors": 2, "frequency_cm-1": 35, "speed_km_per_s": 5.4, "lifetime_ps": 20, "percent_of_heat": 1.7}, {"branch": 3, "at": "q = (1/15, 0, 1/9)", "equivalent_wavevectors": 8, "frequency_cm-1": 44, "speed_km_per_s": 5.1, "lifetime_ps": 7.2, "percent_of_heat": 1.6}], "heat_capacity_weighted_anharmonic_linewidth_percent_of_frequency": 5.5, "cubic_forces_at_classical_thermal_displacements_percent_of_harmonic": 20, "four_phonon_percent_of_heat_carrying_phonons_scattering": 13, "tunnelling_percent_of_conductivity": 9}, "structure": {"origin_choice": 2, "cell": {"a": 4.077, "c": 5.826}, "sites": [["La", "2c", 0.25, 0.25, 0.2156], ["O", "2a", 0.75, 0.25, 0], ["F", "2b", 0.75, 0.25, 0.5]], "relaxed_in": "r²SCAN", "starting_structure": "a guess, made by putting other elements into another crystal's structure, and relaxing or resizing it with learned potentials"}, "ground_state": {"method": "r²SCAN", "program": "dft", "energy_above_hull_meV_per_atom": 0, "magnetic_order": "none"}, "notes_on_the_results": {"notes": ["The conductivity would be 15% higher without four-phonon scattering, and 1% lower in the relaxation-time approximation.", "Our own correction for the longest sound waves, which phono3py's mesh samples poorly, gives 8% of the conductivity.", "The grains' walls are taken to scatter every phonon. The conductivity in grains includes 0.33 W/(m K) of tunnelling, which was calculated again with the walls' scattering added to the modes' widths. The values by axis within one grain include tunnelling.", "Tunnelling isn't calculated again for the mean values without four-phonon scattering and with one isotope of each element, but is held at 0.33 W/(m K).", "By the fitted force constants, the lowest optical mode at Γ is 124 cm⁻¹, moving the atoms mostly perpendicular to c, with 100% of its kinetic energy on La; and the lowest mode of the waves that double the cell, at Z, is 57 cm⁻¹, moving the atoms mostly perpendicular to c, with 88% of its kinetic energy on La and 11% on O. A mode can be low because its atoms are heavy, so these shares needn't show which atom is held most loosely.", "At 600 K its phonons are strongly damped. Heat then also shifts their frequencies, which is left out, and can change the value by a third or more.", "A separate calculation of its harmonic spectrum, by frozen waves, found no imaginary mode at its own wavevectors.", "The remaining notes are on the crystal's structure and ground state.", "The crystal's relaxation began in space group P2_1/c with 12 atoms in the primitive cell, and ended within 0.03 Å of the higher symmetry of space group P4/nmm."]}, "run_times": {"this_property": ["Drawing of randomly displaced supercells: 1 s on 4 vCPUs (AMD EPYC).", "r²SCAN single point, 112 runs: from 7 s (18 atoms, 9 k-points) to 52 s (30 atoms, 18 k-points) on 4 vCPUs (Intel Xeon), summing to 36 min.", "r²SCAN DFPT permittivity and Born charges with their ground state (6 atoms, 96 k-points, further k-points of its own for the field's response): 16 s on 4 vCPUs (Intel Xeon).", "phono3py and FourPhonon, phonon Boltzmann transport with three-phonon scattering and randomly sampled four-phonon processes, after a fit of force constants to given forces (6 atoms, 2,025 three-phonon q-points): 4.3 min on 16 vCPUs (AMD EPYC).", "Together these used 3.5 vCPU-hours."]}}